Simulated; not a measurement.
{"step": "SiH2I2* → SiHI2* + H*", "covered_by": "CH3O*, 12 in the cell, or 7.8 a nm²", "face": "NbSi₂(10-12)", "about": "Part of a network of reactions for the thermal atomic layer deposition of NbSi2 on itself. The slab was cut from the crystal at rev-vdW-DF2's lattice (a = 4.810, c = 6.607 Å), and is 7.6 Å thick, with its lowest 52% of atoms held and Si outermost. In rev-vdW-DF2 it had the lowest surface energy, by only 1 to 3%, of 24 endings of 6 low-index faces that aren't polar, each in its smallest cell, at chemical potentials midway between those of the film's equilibria with its two neighbouring solids. In rev-vdW-DF2's tests of this slab with Cl, CO and an adatom, a finer k-mesh than the energies' moved an energy of adsorption by up to 0.006 eV (0.5%), a wider cell (where the site was the same) by 0.01 eV (1.0%), and more held layers by 0.03 eV (2.5%), where the percentages are of those energies' mean size.", "method": "Plane-wave PAW DFT in our DFT code. rev-vdW-DF2 made the structures and vibrations, from starts that learned potentials proposed, and r²SCAN+rVV10, optB88-vdW and RPBE are single points on those structures. optB88-vdW is close kin to rev-vdW-DF2, so their agreement shows little. RPBE has no dispersion, so it binds large fragments too weakly, to the slab and to each other. A star marks what is adsorbed. Energies are electronic, with no zero-point energy unless they say so. PET-MAD ran with D3 dispersion. The slab is Nb27Si60, with its lowest 45 atoms held, in a cell of 1.53 nm² by 25 Å, with a dipole correction. Its k-mesh is 2×2 shifted for structures and 3×3 shifted for energies, which are extrapolated from a Gaussian smearing of 0.2 eV. Each energy had a search for lower electronic states. rev-vdW-DF2's also tested for a magnet, and the other methods have spin only where it found one. In a bond or a structure the slab's atoms are marked (s) and the layer's (l), and z is from the slab's highest atom under the layer alone. Atoms count as bonded within 1.22 times the sum of their covalent radii plus 0.1 Å, and hollows of different stacking aren't told apart. Wavenumbers are with the slab held still, so by the reduced mass the stretch of a bond to one of its atoms is too low, by up to about half where that atom is much the lighter. The layer is held still too, so the stretch of a heavy atom's bond to one of its light atoms can be several times too low. The layer's copies are spectators, and whatever the equation names is added to them. Every structure has that same count, which stay whole on the slab but are arranged anew, and its energy is taken against the layer alone, as its own search arranged it, which needn't be the lowest way. What is added can squeeze the spectators into the rest of a small cell, which can cost more than on a wide face at this coverage. Only a metal atom that is added, bare or in a complex, may bond to spectators, and not if one of its ligands is their like. Any other bond to one counts as another species, and so as another step. Whether such a layer would form, or last at a process's temperature, isn't tested here. Each reactant and product is at its lowest found, in a cell of its own with the whole layer. But SiH2I2* was sought by landing the free molecule, so a lower form may lie behind a barrier. A path may pass through such a form, and the values still count from the given one.", "the_layer_alone_in_rev-vdW-DF2": {"copies_by_their_bonds": {"O to 1 Nb and 1 Si": 9, "O to 1 Si": 3}, "it_rebuilds_the_face": "It moves atoms of the slab by up to about 1.1 Å."}, "search": "The learned potential PET-MAD began 18 scans and 40 guesses with the bonds half made, tried tops in 64 further arrangements of the spectators, and refined the lowest. DFT tried 3 of its lowest paths, and a lower one may exist. Moves between sites, of the spectators too, are taken to be faster than the step.", "known_errors": ["Against 15 barriers of small molecules on Ru, Rh, Ir and NiAl, derived from measurements (three are those of functionals that match molecular beams, one of them RPBE), the mean absolute error was 0.41 eV (46% of the mean size) in rev-vdW-DF2, 0.50 (55%) in r²SCAN+rVV10, 0.35 (39%) in optB88-vdW and 0.16 (18%) in RPBE. On average rev-vdW-DF2 put the 7 from the gas 0.56 eV (77%) too low, the 5 splittings on the surface 0.29 eV (31%) too low and the 3 recombinations 0.28 eV (22%) too high. In rev-vdW-DF2, 29 differences between them of over 0.2 eV (0.87 on average) were 58% off, and 86% had the right sign. So rev-vdW-DF2 missed our pass mark (0.2 eV and 25%, with differences under 50% off and 85% right in sign). RPBE met it. Trends between faces are barely tested. No measured case had a halogen, a precursor or a large ligand, or was on Mo or a silicide.", "That check is of clean faces. Among spectators only two values were checked, water's binding among O on Ru and CO's barrier to burning among O on Rh (with 0.44 of a layer, against the measured 0.5), and the mean absolute error was 0.18 eV (20% of the mean size) in rev-vdW-DF2, 0.33 (37%) in r²SCAN+rVV10, 0.18 (21%) in optB88-vdW and 0.27 (30%) in RPBE. These are too few for a pass.", "A lower arrangement may exist. A fragment that is no step's reactant has seldom had such a start.", "Of 161 random states and tops on covered faces, a search twice as long from another seed found one lower by over 0.1 eV for 29 (18%), by 1.12 eV at most, and only a higher one for 25. It found one for 1 of the 2 that had none.", "In 14 random cases with no spin in the narrower cells, VASP's r²SCAN+rVV10 gave the saddles' heights over their two ends within 0.008 eV of this program's on average (1.0% of their mean size), and 0.04 eV at worst."], "outcome": "The top is a saddle that was converged on DFT's forces, with a negative curvature along its mode. DFT relaxations from its two sides gave the structures before and after it. Those could stop at 0.05 eV/Å, so either may be a shelf and no true minimum.", "top_above_the_reactants_eV": {"covered": {"rev-vdW-DF2": 1.48, "r²SCAN+rVV10": 1.62, "optB88-vdW": 1.46, "RPBE": 2.14, "range": "0.68 eV, 41% of their mean size (0.16 eV without RPBE)"}}, "top_above_the_free_molecule_eV": {"covered": {"rev-vdW-DF2": 1.11, "r²SCAN+rVV10": 1.23, "optB88-vdW": 0.93, "RPBE": 2.33, "range": "1.40 eV, 100% of their mean size (0.30 eV without RPBE)", "signs": "agree"}}, "top_above_the_products_eV": {"covered": {"rev-vdW-DF2": 1.07, "r²SCAN+rVV10": 1.08, "optB88-vdW": 1.11, "RPBE": 1.56, "range": "0.49 eV, 41% of their mean size (0.04 eV without RPBE)"}}, "reaction_energy_eV": {"covered": {"rev-vdW-DF2": 0.41, "r²SCAN+rVV10": 0.54, "optB88-vdW": 0.35, "RPBE": 0.58, "range": "0.23 eV, 49% of their mean size (0.19 eV without RPBE)", "signs": "agree"}, "clean": {"rev-vdW-DF2": -0.19, "r²SCAN+rVV10": -0.16, "optB88-vdW": -0.18, "RPBE": -0.23}}, "rates": {"about": "By transition-state theory, at kT/h over the highest in free energy of the top and the two sides, with no tunnelling, diffusion or count of equivalent paths. Where two fragments meet, a constant is per site, and is to be multiplied by both coverages. The adsorbate's atoms vibrate harmonically on a rigid slab, with imaginary modes and those under 50 cm⁻¹ raised to that, which understates the entropy of what is loosely bound. They leave out the layer's own vibrations and the entropy of its arrangements.", "°C": [200, 300, 400], "forward": {"rev-vdW-DF2_zero_point_change_to_the_top_eV": -0.13, "rev-vdW-DF2_prefactor_over_the_top_at_300_°C_per_s": "4.9e+12", "log10_rate_constant_per_s": {"rev-vdW-DF2": [-1.8, 0.8, 2.6], "r²SCAN+rVV10": [-3.3, -0.4, 1.6], "optB88-vdW": [-1.5, 1.0, 2.8], "RPBE": [-8.8, -5.0, -2.3], "range": [7.3, 6.0, 5.1], "range_without_RPBE": [1.8, 1.4, 1.2]}}, "backward": {"rev-vdW-DF2_zero_point_change_to_the_top_eV": -0.07, "rev-vdW-DF2_prefactor_over_the_top_at_300_°C_per_s": "3.6e+12", "log10_rate_constant_per_s": {"rev-vdW-DF2": [1.8, 3.7, 5.1], "r²SCAN+rVV10": [1.7, 3.6, 5.0], "optB88-vdW": [1.5, 3.5, 4.9], "RPBE": [-3.4, -0.5, 1.5], "range": [5.2, 4.2, 3.6], "range_without_RPBE": [0.3, 0.2, 0.2]}}, "from_the_gas": {"about": "Of an ideal gas that is trapped at every collision, and then either leaves or takes this step, on 15 sites a nm². It assumes a free way to where the path begins, which may be a ready hole in the layer, so the real chance may be orders of magnitude lower.", "collisions_per_site_and_s_at_10_Pa": [4800.0, 4400.0, 4000.0], "log10_chance_per_collision_if_the_way_in_is_free": {"rev-vdW-DF2": [-15.1, -13.0, -11.5], "r²SCAN+rVV10": [-16.3, -14.0, -12.4], "optB88-vdW": [-13.2, -11.4, -10.2], "RPBE": [-28.1, -23.7, -20.6], "range": [14.9, 12.3, 10.4], "range_without_RPBE": [3.1, 2.6, 2.2]}}}, "in_rev-vdW-DF2": {"apart": {"SiH2I2*": "it lies clear of the slab", "H*": "H to 1 Nb and 1 Si", "SiHI2*": "it lies clear of the slab"}, "along_the_path": {"before": {"eV_against_the_top_on_the_structures_mesh": -0.36, "parting_Si2–H3_Å": 1.49, "bonded": "it lies clear of the slab"}, "top": {"eV_against_the_top_on_the_structures_mesh": 0.0, "parting_Si2–H3_Å": 1.89, "bonded": "H to 1 Si"}, "after": {"eV_against_the_top_on_the_structures_mesh": -0.09, "parting_Si2–H3_Å": 2.65, "bonded": "H to 1 Si"}}, "at_the_top": {"bonds_to_the_slab_Å": {"H3–Si(s)": [1.78]}, "own_bonds_Å": {"I1–Si2": 2.56, "Si2–H3": 1.89, "Si2–H4": 1.51, "Si2–I5": 2.6}, "bader_charge_e": -0.62, "bader_charges_e": {"I1": -0.49, "Si2": 1.29, "H3": -0.31, "H4": -0.65, "I5": -0.46}, "work_function_eV": {"the_layer_alone": 2.75, "with_it": 4.07}, "wavenumbers_cm-1": "503i 19 30 35 39 54 80 130 285 304 657 707 751 820 2022", "to_the_nearest_spectators_Å": ["Si2–H(l) 2.90", "I1–H(l) 3.04", "I1–H(l) 3.22"], "structure_Å": "I1 0.00 0.00 4.56; Si2 -1.98 0.72 3.11; H3 -1.53 0.50 1.29; H4 -1.87 2.21 3.35; I5 -4.09 0.35 4.59; Si(s) -1.24 0.26 -0.46; H(l) -1.30 -1.85 1.96; H(l) 2.01 -1.12 2.59; H(l) 2.05 1.17 2.37"}}, "notes": ["On the clean face's lowest proposed path DFT found no saddle, as it only falls towards the products, so there is no top to compare.", "SiH2I2* is bound differently on the clean face (I to 2 Nb and 1 Si; Si to 1 Si; I to 1 Nb), so the two faces' values are of unlike states.", "SiHI2* is bound differently on the clean face (Si to 1 Nb; I to 1 Nb and 1 Si), so the two faces' values are of unlike states.", "In RPBE the reactant lies above the free molecule at this structure, so barriers and rates from that state mean little there."], "doubts": ["Some of these results are doubtful; see the notes after them."], "notes_on_the_results": {"doubts": ["SiH2I2*, with the layer, moves an atom of the slab by about 1.07 Å, so it doesn't simply lie on the face as that was cut.", "On PET-MAD 17 of 112 starts of SiH2I2* broke up, so it may split where it reaches the slab, as most of those starts put it in a ready hole in the layer. Its state is only the lowest that stayed whole.", "In rev-vdW-DF2 3 of 5 starts of SiH2I2* on the clean face didn't stay as they were. The lowest of those became SiHI* + H* + I*, 0.62 eV below the given state, which may be short-lived.", "On PET-MAD 29 of 112 starts of SiH2I2* on the clean face broke up, so it may split as it lands. Its state is only the lowest that stayed whole.", "H*, with the layer, moves an atom of the slab by about 1.09 Å, so it doesn't simply lie on the face as that was cut.", "SiHI2*, with the layer, moves an atom of the slab by about 1.08 Å, so it doesn't simply lie on the face as that was cut.", "SiHI2* has no bond to the surface, but a Bader charge of -0.68 e in rev-vdW-DF2. The energy of such a transfer of charge depends on the cell's area, and these functionals tend to overstate it.", "In rev-vdW-DF2 2 of 5 starts of SiHI2* on the clean face didn't stay as they were. The lowest of those became SiHI* + I*, 0.64 eV below the given state, which may be short-lived.", "The top, with the layer, moves an atom of the slab by about 1.07 Å, so it doesn't simply lie on the face as that was cut.", "Past the top one product has yet to bond to the surface. DFT didn't follow the rest of the way, so the barrier may be too low."]}, "run_times": ["a search for a fragment's layers with the learned potential PET-MAD (197 atoms): 9,747 s on 16 vCPUs (AMD EPYC).", "anneals by molecular dynamics, and relaxations with a learned potential, and not DFT (147 atoms): 68 s on one shared H100.", "relaxations with a learned potential, and not DFT (147 atoms): 2 s on one shared H100.", "rev-vdW-DF2 relaxation of a slab in our DFT code, 5 runs (147 atoms): 166 to 864 s each on 16 vCPUs (AMD EPYC, Intel Xeon).", "rev-vdW-DF2 single point on a slab in our DFT code, with a search for lower electronic states, 3 runs (147 to 152 atoms): 52 to 472 s each on 16 vCPUs (AMD EPYC).", "a search for a fragment's poses with the learned potential PET-MAD (92 atoms): 843 s on 16 vCPUs (AMD EPYC).", "a search for a step's saddles with the learned potential PET-MAD, 2 runs (92 to 152 atoms): 1,039 to 3,781 s each on 16 vCPUs (AMD EPYC, Intel Xeon).", "a search for a fragment's poses among spectators with the learned potential PET-MAD (152 atoms): 3,104 s on 16 vCPUs (AMD EPYC).", "rev-vdW-DF2 search for a saddle and its ends in our DFT code, with the learned potential PET-MAD choosing the steps (152 atoms): 3,879 s on 16 vCPUs (Intel Xeon).", "r²SCAN+rVV10 single point on a slab in our DFT code, with a search for lower electronic states, 2 runs (147 to 152 atoms): 269 to 360 s each on 16 vCPUs (AMD EPYC, Intel Xeon).", "optB88-vdW single point on a slab in our DFT code, with a search for lower electronic states, 2 runs (147 to 152 atoms): 60 to 86 s each on 16 vCPUs (AMD EPYC).", "RPBE single point on a slab in our DFT code, with a search for lower electronic states, 2 runs (147 to 152 atoms): 57 to 70 s each on 16 vCPUs (AMD EPYC).", "rev-vdW-DF2 force constants of an adsorbate by finite differences in our DFT code (152 atoms): 631 s on 16 vCPUs (Intel Xeon)."]}